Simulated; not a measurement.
{"formula": "CrZrSnO6", "space_group": "P4_2nm", "property": "lattice thermal conductivity", "of": {"temperature_K": 600}, "method": {"name": "the phonons' Boltzmann equation with three-phonon, four-phonon and isotope scattering but none by spins, and wave-like tunnelling between branches, on forces from r²SCAN+U", "program": "The DFT code, phono3py 4.13 and FourPhonon 1.3, with our own scripts for the force constants", "known_error": "In our test of r²SCAN near 300 K on 7 crystals with such strongly damped phonons, it was typically a factor of 1.4 from the measured value, and mostly too low. None of those was a metal or a magnet, or held hydrogen."}, "notes": ["The crystal is taken as perfectly ordered, and any mixing of its elements on one kind of site, as in a solid solution, would usually lower the conductivity, and greatly if their masses differ widely.", "The conductivity is a mean over directions, for the perfect lattice as it is at 0 K, whether or not that survives to this temperature.", "The force constants were fitted to the forces in 40 randomly displaced supercells, with Born charges found by perturbation theory with PBEsol+U, on the crystal as relaxed in that, with a U of 2.8 eV on Cr.", "The forces are those of the antiferromagnetic state that was calculated, at 0 K. Heat that the spins carry is left out, and so is their scattering of phonons. That scattering would lower the lattice's part, above all where the spins are disordered. In our test at 300 K, MnF₂, MnO and MnTe, and NiO and Fe₂O₃ with a U, came out at 0.7 to 1.4 times their measured conductivities, but Cr₂O₃ at 3.4 times.", "The strongest bonds set the cubic forces' share, which says little of a loosely held atom.", "The carriers' medians are weighted by the heat that each mode carries, and that of the free path needn't be the product of the other two. These medians follow whichever modes still carry the heat, so more scattering can raise them.", "Branches are counted from the lowest at each wavevector.", "The phonons' mesh has 405 wavevectors, and a listed mode's share of the heat is that of all its equivalent wavevectors together. The modes nearest Γ also stand for the longer waves that the mesh misses, so their shares, and those of the lowest frequencies, depend on the mesh.", "Tunnelling between branches is in the conductivity, and is left out of the shares of the heat and of the medians.", "The heat capacity and the diffusivity too are the vibrations' alone.", "Wavevectors q are in the reciprocal axes of the conventional cell.", "The values leave out spin–orbit coupling.", "The remaining notes are on the crystal's structure and ground state.", "r²SCAN+U can choose the wrong magnetic order, or give one to a crystal that really has none."], "caution": "Some of these results are doubtful; see the notes after them.", "structure": {"cell": {"a": 4.687, "c": 9.4}, "sites": [["Cr", "2a", 0, 0, 0], ["Zr", "2a", 0, 0, 0.3301], ["Sn", "2a", 0, 0, 0.6668], ["O", "4c", 0.1878, 0.1878, 0.8427], ["O", "4c", 0.1925, 0.1925, 0.1573], ["O", "4c", 0.2126, 0.2126, 0.5017]], "relaxed_in": "r²SCAN+U (U = 1 eV on Cr)", "starting_structure": "a calculated one from the Alexandria database"}, "values": {"conductivity_W_per_m_K": 4.5, "conductivity_by_axis_W_per_m_K": {"a": 4.7, "b": 4.7, "c": 3.9}, "isotopically_pure_conductivity_W_per_m_K": 4.5, "conductivity_in_100_nm_grains_W_per_m_K": 3.8, "conductivity_by_axis_within_one_100_nm_grain_W_per_m_K": {"a": 4.0, "b": 4.0, "c": 3.2}, "frequency_below_which_heat_is_carried_in_100_nm_grains_cm-1": {"50%": 94, "90%": 248}, "percent_of_heat_by_the_lowest_three_branches_in_100_nm_grains": 55, "lattice_thermal_diffusivity_mm2_per_s": 1.3, "isochoric_heat_capacity_MJ_per_m3_K": 3.34, "heat_carriers": {"median_free_path_nm": 11, "median_speed_km_per_s": 3.5, "median_lifetime_ps": 2.6, "percent_of_heat_capacity_that_carries_half_the_heat": 0.93}, "frequency_below_which_heat_is_carried_cm-1": {"50%": 86, "90%": 226}, "percent_of_heat_by_frequency_cm-1": {"0 to 50": 17, "50 to 100": 44, "100 to 150": 19, "150 to 200": 7, "200 to 250": 5, "250 to 300": 3, "over 300": 5}, "percent_of_heat_by_branch": {"1": 25, "2": 18, "3": 19, "4": 9, "5": 7, "6": 1, "7 to 54": 21}, "modes_that_carry_the_most_heat": [{"branch": 3, "at": "q = (1/9, 0, 0)", "equivalent_wavevectors": 4, "frequency_cm-1": 55, "speed_km_per_s": 6.8, "lifetime_ps": 10, "percent_of_heat": 5.1}, {"branch": 3, "at": "q = (0, 0, 1/5)", "equivalent_wavevectors": 2, "frequency_cm-1": 59, "speed_km_per_s": 8.3, "lifetime_ps": 15, "percent_of_heat": 4.7}, {"branch": 1, "at": "q = (1/9, 0, 1/5)", "equivalent_wavevectors": 8, "frequency_cm-1": 41, "speed_km_per_s": 3.7, "lifetime_ps": 18, "percent_of_heat": 4.3}, {"branch": 1, "at": "q = (1/9, 0, 0)", "equivalent_wavevectors": 4, "frequency_cm-1": 31, "speed_km_per_s": 3.8, "lifetime_ps": 26, "percent_of_heat": 4.2}, {"branch": 4, "at": "q = (1/9, 0, 1/5)", "equivalent_wavevectors": 8, "frequency_cm-1": 79, "speed_km_per_s": 6.5, "lifetime_ps": 4.3, "percent_of_heat": 3.2}, {"branch": 2, "at": "q = (1/9, 0, 0)", "equivalent_wavevectors": 4, "frequency_cm-1": 47, "speed_km_per_s": 5.7, "lifetime_ps": 7.6, "percent_of_heat": 2.7}, {"branch": 2, "at": "q = (1/9, 0, 1/5)", "equivalent_wavevectors": 8, "frequency_cm-1": 52, "speed_km_per_s": 4.9, "lifetime_ps": 5.5, "percent_of_heat": 2.3}, {"branch": 2, "at": "q = (1/9, 1/9, 1/5)", "equivalent_wavevectors": 8, "frequency_cm-1": 60, "speed_km_per_s": 4.5, "lifetime_ps": 7.2, "percent_of_heat": 2.3}], "heat_capacity_weighted_anharmonic_linewidth_percent_of_frequency": 4.8, "cubic_forces_at_classical_thermal_displacements_percent_of_harmonic": 20, "four_phonon_percent_of_heat_carrying_phonons_scattering": 9, "tunnelling_percent_of_conductivity": 21}, "ground_state": {"method": "r²SCAN+U", "program": "dft", "energy_above_hull_meV_per_atom": 109, "magnetic_order": "antiferromagnetic"}, "notes_on_the_results": {"notes": ["The conductivity would be 8% higher without four-phonon scattering, and unchanged in the relaxation-time approximation.", "Our own correction for the longest sound waves, which phono3py's mesh samples poorly, gives 11% of the conductivity.", "The grains' walls are taken to scatter every phonon. The conductivity in grains includes 0.92 W/(m K) of tunnelling, which was calculated again with the walls' scattering added to the modes' widths. The values by axis within one grain include tunnelling.", "Tunnelling isn't calculated again for the mean values without four-phonon scattering and with one isotope of each element, but is held at 0.92 W/(m K).", "By the fitted force constants, the lowest optical mode at Γ is 76 cm⁻¹, moving the atoms mostly perpendicular to c, with 64% of its kinetic energy on Zr and 26% on Sn; and the lowest mode of the waves that double the cell, at Z, is 46 cm⁻¹, moving the atoms mostly perpendicular to c, with 48% of its kinetic energy on Zr, 28% on Sn, 12% on Cr and 11% on O. A mode can be low because its atoms are heavy, so these shares needn't show which atom is held most loosely.", "At 600 K its phonons are strongly damped. Heat then also shifts their frequencies, which is left out, and can change the value by a third or more.", "A separate calculation of its harmonic spectrum, by frozen waves, found no imaginary mode at its own wavevectors.", "The remaining notes are on the crystal's structure and ground state.", "In our tests on oxides of tetravalent or pentavalent Cr, so narrow a gap in r²SCAN with a U was typically a quarter of HSE06's. So it may be several times too narrow, though the only one that we could set against measurement was too wide."]}, "run_times": {"this_property": ["Drawing of randomly displaced supercells: 4 s on 4 vCPUs (AMD EPYC).", "r²SCAN+U single point, 44 runs (spin-polarised): from 79 s (144 atoms, 4 k-points) to 8.4 min (180 atoms, 12 k-points) on 16 vCPUs (AMD EPYC), summing to 2.0 h.", "PBEsol+U single point, 2 runs (36 atoms, 32 k-points, spin-polarised): 31 to 43 s each on 4 vCPUs (AMD EPYC).", "PBEsol+U single point, 2 runs (36 atoms, spin-polarised): 20 s (128 k-points) and 23 s (100 k-points) on 16 vCPUs (AMD EPYC).", "PBEsol+U search for the lowest filling of the orbitals (36 atoms, 9 k-points, spin-polarised, light settings): 2.0 min on 4 vCPUs (AMD EPYC).", "PBEsol+U relaxation (36 atoms, 75 k-points, spin-polarised, 5 steps): 24 s on 16 vCPUs (AMD EPYC).", "PBEsol+U single point with band energies, 2 runs (36 atoms, 100 k-points, spin-polarised): 28 s (bands at 10 k-points) and 40 s (bands at 35 k-points) on 16 vCPUs (AMD EPYC).", "PBEsol+U DFPT permittivity and Born charges with their ground state (36 atoms, 75 k-points, further k-points of its own for the field's response, spin-polarised): 85 s on 16 vCPUs (AMD EPYC).", "phono3py and FourPhonon, phonon Boltzmann transport with three-phonon scattering and randomly sampled four-phonon processes, after a fit of force constants to given forces (18 atoms, 405 three-phonon q-points): 3.4 min on 16 vCPUs (AMD EPYC).", "Together these used 35 vCPU-hours."]}}